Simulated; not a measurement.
{"subject": "a clean grain boundary", "material": "Ta (bcc)", "boundary": "Σ87 (11 -7 2)[11-2] symmetric tilt boundary", "method": "Plane-wave PAW DFT in our DFT code, at 0 K, without vibrations or spin–orbit coupling. The cell is a periodic bicrystal of 102 atoms, with two equivalent boundaries about 13 Å apart. r²SCAN relaxed its atoms (to 0.01 eV/Å, from a shaken start in place of the program's test for saddles) and its third vector, with the other two held at r²SCAN's bulk lattice. The boundary's energy is the bicrystal's excess over the perfect crystal, on the same k-points in the plane. The work of separation is the energy to part one boundary into two faces in the same repeat, so it has no plastic work and no larger reconstruction. The faces are as the cut leaves them, and may keep part of the boundary. r²SCAN relaxed the faces on a coarser mesh, and their energy is on the bicrystal's. The values in PBEsol and RPBE are single points on r²SCAN's structures, scaled evenly to each method's own bulk volume. The bicrystal's mesh has 48 k-points, a Gaussian smearing of 0.15 eV is extrapolated to none, and the smooth cutoff's middle is 450 eV in r²SCAN, 450 eV in PBEsol and 450 eV in RPBE. The search for lower electronic states was on for these energies.", "search": "Potentials only proposed the structures. 4,318 trials, many with annealing, varied the grains' slide and the boundary's number of atoms, in repeats of up to 2 coincidence cells. Most ran on the learned potential NEP89, and the learned potential PET-MAD ranked the best. The first two searches, which were independent, ended on the same energy. r²SCAN relaxed 4 candidates, and this is the lowest that ended soundly, or the simplest within 0.003 J/m² plus 0.7% of it. The cut is the weakest that the potential found among 110 flat and wavy ones.", "lab_check": "This sort missed its lab check, of clean boundaries in metals. The median of three of our higher-energy boundaries stood for a polycrystal. The energies were measured hot, and ours are at 0 K. Works of separation are unchecked.", "our_tests": "These are of samples from all our crystals. Of 62 boundaries searched again, about three times as long and from other seeds, 4 fell by 3 to 5% in energy and no other by over 1%. In 30, grains 1.7 times as thick changed the energy by 1.3% on average (at most 6.5%), and the excess volume by 0.03 Å (10% of its mean). Relaxing 13 again, with no symmetry and the program's own tolerances and test for saddles, left 12 within 0.5%, while one grain of the other transformed. On six, VASP's r²SCAN was within 3% of our DFT code's in the work of separation, and in the energy within 4%, or 0.003 J/m² for a twin of 0.02.", "doubts": ["Some of these results are doubtful; see the notes after them."], "geometry": {"relation": "The upper grain is the lower one turned by 180° about the boundary's normal.", "disorientation_deg": 30.4, "lower_grain's_directions": {"x": "[11-2]", "y": "[243]"}, "r²SCAN_lattice_constants_A": [3.305, 3.305, 3.305], "in_series": ["symmetric tilt about [11-2], at 30.4° (the tilt angle, which is 0° on (1-10))"]}, "boundary_energy_J_m2": {"r²SCAN": 1.517, "PBEsol": 1.555, "RPBE": 1.417}, "work_of_separation_J_m2": {"r²SCAN": 4.08, "PBEsol": 4.15, "RPBE": 3.46}, "agreement": "The methods agree on the sign of the boundary's energy, and span 9% of r²SCAN's value. The methods agree on the sign of the work of separation, and span 17% of r²SCAN's value.", "r²SCAN_plain_faces": {"about": "r²SCAN relaxed the perfect crystal's slab, 14 Å thick or more and in its smallest repeat, at the flat cut on this plane that the potential found weakest. Where the grains' planes differ, it's the mean of their two slabs. The work to those faces is the work of that cleaving less the boundary's energy.", "work_of_cleaving_the_perfect_crystal_J_m2": 5.59, "work_of_separation_to_those_faces_J_m2": 4.08}, "r²SCAN_form": {"about": "A bond joins atoms within 3.99 Å. An atom is disturbed if its nearest shells, of twelve or more atoms, lie, as a root mean square, over a tenth of the shortest bond from their places in either grain. A hole's radius is the distance from its middle to the nearest nucleus. Counts are for one boundary.", "excess_volume_A3_per_A2": 0.16, "repeat_in_coincidence_cells": 1, "repeat's_area_A2": 72.0, "the_boundary's_plane_is": "no mirror or glide plane", "disturbed_atoms_per_nm2": 31.9, "net_bonds_missing_per_nm2": 1.4, "bonds_cut_in_separation_per_nm2": 54.1, "shortest_distances_A": {"bicrystal": {"Ta–Ta": 2.53}, "bulk": {"Ta–Ta": 2.86}}, "roomiest_hole's_radius_A": {"bicrystal": 2.11, "bulk": 1.85}}, "r²SCAN_sites": {"about": "The 12 most disturbed of the boundary's unlike sites, and then the bulk's.", "columns": ["element", "height_over_the_boundary_A", "in_each_repeat", "bonds", "shortest_bond_A", "mean_bond_A", "voronoi_volume_A3", "bader_charge_e"], "rows": [["Ta", 0.11, 1, 13, 2.56, 3.06, 17.8, -0.29], ["Ta", -0.94, 1, 13, 2.53, 3.03, 17.2, -0.26], ["Ta", 0.1, 1, 14, 2.6, 3.12, 18.7, -0.03], ["Ta", 1.15, 1, 13, 2.6, 3.0, 17.3, -0.16], ["Ta", 0.32, 1, 15, 2.82, 3.2, 19.7, 0.1], ["Ta", 1.08, 1, 13, 2.6, 2.99, 17.1, -0.11], ["Ta", -0.9, 1, 13, 2.6, 3.01, 17.5, -0.12], ["Ta", 1.4, 1, 13, 2.75, 2.99, 17.5, -0.1], ["Ta", -1.99, 1, 13, 2.6, 3.06, 18.0, -0.19], ["Ta", -0.99, 1, 15, 2.78, 3.18, 19.5, 0.08], ["Ta", -2.29, 1, 13, 2.81, 3.01, 18.0, -0.04], ["Ta", 1.47, 1, 14, 2.81, 3.11, 19.3, 0.11], ["Ta", "bulk", null, 14, 2.86, 3.05, 18.0, 0.0]]}, "r²SCAN_other_forms": [{"repeat_in_coincidence_cells": 2, "boundary_energy_J_m2": 1.512, "excess_volume_A3_per_A2": 0.22}, {"repeat_in_coincidence_cells": 1, "boundary_energy_J_m2": 1.521, "excess_volume_A3_per_A2": 0.21}], "r²SCAN_structure": {"about": "The relaxed bicrystal, in Cartesian Å. One boundary lies at z = 12.94, and the other at about 0.", "cell": [[8.095, 0.0, 0.0], [4.048, 8.898, 0.0], [0.0, 0.0, 25.871]], "atoms": ["Ta 7.98 2.99 0.10", "Ta 5.12 2.22 0.11", "Ta 2.68 3.66 0.32", "Ta 5.87 4.66 1.08", "Ta 8.70 5.57 1.15", "Ta 3.25 6.49 1.40", "Ta 5.95 7.42 1.41", "Ta 8.61 8.38 1.47", "Ta 7.22 0.40 1.59", "Ta 1.81 1.25 1.77", "Ta 4.39 2.22 2.61", "Ta 7.19 3.05 2.78", "Ta 9.88 4.02 3.00", "Ta 4.46 5.01 3.40", "Ta 7.21 5.94 3.52", "Ta 9.88 6.89 3.71", "Ta 4.52 7.82 3.88", "Ta 7.23 8.72 4.07", "Ta 5.89 0.70 4.43", "Ta 8.58 1.60 4.62", "Ta 3.15 2.54 4.99", "Ta 5.86 3.45 5.28", "Ta 8.56 4.38 5.46", "Ta 3.15 5.33 5.76", "Ta 5.86 6.26 5.96", "Ta 8.54 7.18 6.17", "Ta 11.24 8.09 6.44", "Ta 1.82 0.10 6.64", "Ta 4.52 1.03 6.99", "Ta 7.23 1.92 7.21", "Ta 1.88 2.85 7.41", "Ta 4.51 3.81 7.79", "Ta 7.17 4.75 7.93", "Ta 9.90 5.65 8.23", "Ta 4.50 6.56 8.47", "Ta 7.19 7.49 8.66", "Ta 9.89 8.40 9.00", "Ta 0.51 0.38 9.19", "Ta 3.26 1.32 9.52", "Ta 8.69 3.15 9.68", "Ta 5.95 2.22 9.69", "Ta 3.08 4.17 10.46", "Ta 5.76 5.09 10.58", "Ta 8.47 5.97 10.65", "Ta 11.10 6.95 10.95", "Ta 5.79 7.91 11.17", "Ta 8.72 8.66 11.75", "Ta 7.43 0.61 11.95", "Ta 2.06 1.73 11.99", "Ta 7.70 3.43 11.99", "Ta 4.86 2.57 12.04", "Ta 4.16 5.90 13.04", "Ta 7.02 6.68 13.04", "Ta 9.46 5.24 13.26", "Ta 6.28 4.23 14.02", "Ta 3.44 3.33 14.09", "Ta 8.89 2.40 14.34", "Ta 6.19 1.48 14.34", "Ta 3.53 0.52 14.41", "Ta 4.93 8.50 14.52", "Ta 10.34 7.65 14.70", "Ta 7.76 6.68 15.54", "Ta 4.96 5.85 15.72", "Ta 2.26 4.88 15.94", "Ta 7.68 3.88 16.34", "Ta 4.93 2.96 16.46", "Ta 2.26 2.01 16.65", "Ta 7.62 1.08 16.81", "Ta 4.91 0.18 17.01", "Ta 6.26 8.19 17.36", "Ta 3.56 7.30 17.56", "Ta 8.99 6.36 17.93", "Ta 6.28 5.45 18.21", "Ta 3.58 4.52 18.40", "Ta 8.99 3.57 18.70", "Ta 6.28 2.64 18.89", "Ta 3.60 1.72 19.11", "Ta 0.90 0.81 19.37", "Ta 10.32 8.80 19.58", "Ta 7.62 7.87 19.93", "Ta 4.91 6.97 20.15", "Ta 10.26 6.05 20.35", "Ta 7.63 5.09 20.73", "Ta 4.97 4.15 20.87", "Ta 2.24 3.25 21.17", "Ta 7.64 2.33 21.40", "Ta 4.95 1.41 21.60", "Ta 2.25 0.50 21.93", "Ta 11.63 8.51 22.13", "Ta 8.89 7.58 22.46", "Ta 3.45 5.74 22.62", "Ta 6.19 6.68 22.62", "Ta 9.06 4.73 23.40", "Ta 6.38 3.81 23.51", "Ta 3.67 2.93 23.58", "Ta 1.05 1.95 23.88", "Ta 6.35 0.98 24.11", "Ta 3.42 0.24 24.69", "Ta 4.72 8.29 24.88", "Ta 10.08 7.17 24.92", "Ta 4.44 5.47 24.93", "Ta 7.29 6.33 24.97"]}, "notes_on_the_results": {"doubts": ["The grains are distorted even in their middles (an atom's neighbours lie up to 0.15 Å from their places), so the two boundaries interact. ", "Its other forms may differ from it only in their grains' thickness.", "In r²SCAN the cleaved cell is spin-polarised."]}, "run_times": ["search for the boundary's low forms, on the learned potential NEP89 (in LAMMPS) and the learned potential PET-MAD, 2 runs: 751 to 1,018 s each on 16 vCPUs (Intel Xeon).", "r²SCAN relaxation of the bulk, in our DFT code (1 atoms): 16 s on 16 vCPUs (AMD EPYC).", "r²SCAN relaxation of one form of the boundary, with single points of it and of the perfect crystal, in our DFT code, 3 runs (100 to 104 atoms): 1,310 to 1,679 s each on 16 vCPUs (Intel Xeon).", "r²SCAN relaxation of one form of the boundary, with single points of it and of the perfect crystal, in our DFT code (196 atoms): 979 s on 32 vCPUs (AMD EPYC).", "r²SCAN single points of the bicrystal and the perfect crystal, in our DFT code, 3 runs (102 to 196 atoms): 117 to 177 s each on one H100.", "search for the weakest cut, on the learned potential PET-MAD (102 atoms): 64 s on 16 vCPUs (Intel Xeon).", "r²SCAN relaxation and single point of the cleaved cell, in our DFT code, 2 runs (56 to 102 atoms): 127 to 190 s each on one H100.", "PBEsol relaxation of the bulk, in our DFT code (1 atoms): 15 s on 16 vCPUs (AMD EPYC).", "PBEsol single points of the bicrystal and the perfect crystal, in our DFT code (102 atoms): 83 s on one H100.", "PBEsol single point of the cleaved cell, in our DFT code (102 atoms): 40 s on one H100.", "RPBE relaxation of the bulk, in our DFT code (1 atoms): 19 s on 16 vCPUs (AMD EPYC).", "RPBE single points of the bicrystal and the perfect crystal, in our DFT code (102 atoms): 93 s on one H100.", "RPBE single point of the cleaved cell, in our DFT code (102 atoms): 52 s on one H100.", "search for the perfect crystal's weakest flat cut, on the learned potential PET-MAD (56 atoms): 29 s on 8 vCPUs (Intel Xeon)."]}